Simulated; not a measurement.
{"subject": "Segregation of W in place of Rh to the Σ3 (111)[1-10] symmetric tilt boundary of RhAl (CsCl type)", "series": ["Guests in place of Rh at the Σ3 (111)[1-10] symmetric tilt boundary of RhAl (CsCl type), in which the guest changes", "W in place of Rh at the grain boundaries of RhAl (CsCl type), in which the boundary changes"], "method": "Plane-wave PAW r²SCAN, at a cutoff of 450 eV, with no spin–orbit coupling, zero-point energy or entropy. The periodic cell has 112 sites and one guest for every 0.61 nm² of the boundary, 8.4 Å from its images. Its size is fixed, and its second boundary, whose atoms are held, is 12.4 Å away. The learned potential PET-MAD proposed forms at the boundary from 24 starts. r²SCAN relaxed 2 of those forms, mostly the likeliest to be lowest. The perfect crystal, in a cell of 128 sites, was searched likewise. Throughout, the perfect crystal included, the guest replaces one Rh atom. It may prefer another sort of site, which isn't compared here. A guest beside a vacancy wasn't tried, and a large one may lie lower there. Relaxations ran to 0.015 eV/Å, looser than the program's default, on 6 k-points with a Gaussian smearing of 0.25 eV. Each energy is a single point on 39 k-points, at a smearing of 0.15 eV, with a search for lower electronic states, extrapolated to no smearing. In those the program solves a few k-points and interpolates to the rest, which isn't its default, and the search's trials take a coarser mesh. The other cells' meshes are about as dense. The other methods are such single points on r²SCAN's lowest structures, scaled to their own volume of RhAl: PBEsol (360 eV, lengths × 0.9977) and RPBE (360 eV, lengths × 1.0142). Neighbours are an element's atoms up to 1.25 times as far as its nearest. A Bader charge is left out where the program warned that the basins are ill-defined. A segregation energy is a form's energy less that of the guest's lowest form in the perfect crystal, so a negative one means that the boundary binds it. Whether the guest would dissolve or precipitate isn't tested.", "known_errors": "In our tests on 6 cases in conducting compounds, twice the area moved the lowest segregation energy by 0.03 eV on average (3% of the mean size, and at most 0.05 eV), and the change in the work of separation by 0.02 eV on average (2% of the mean size, and at most 0.03 eV). Harder searches on other potentials found a form over 0.05 eV lower, in the bulk or at the boundary, in 1 of 20 random cases, and on the faces in 1 of 20. The wider cells were of NiAl, RuAl and TiN, the searches were in those, ZrN and TaN, and neither had a silicide or an antisite.", "lab_check": "Too few measurements could be compared to pass or fail our segregation energies in conducting compounds. Against the only one, a loosely measured free energy in NiAl, r²SCAN bound the guest too strongly, by 438% of the measured size.", "clean_boundary": {"method": "r²SCAN", "crystal": "CsCl type", "sigma": 3, "disorientation_deg": 60.0, "energy_J_m2": 1.667, "excess_volume_A": 0.4, "work_of_separation_J_m2": 3.26, "roomiest_hole_radius_A": 2.08, "roomiest_hole_radius_in_the_bulk_A": 1.67, "repeat_in_coincidence_cells": 1, "found_by": "A search of 989 trials on interatomic potentials, ranked by the learned PET-MAD, varied the grains' slide, the boundary's number of atoms and its repeat, at the crystal's composition. r²SCAN relaxed the lowest candidates, and this is the lowest of those that ended soundly, or the simplest that ties with it."}, "in_the_perfect_crystal": [{"form": "in place of Rh", "r²SCAN": {"site_without_the_guest": {"neighbours": "8 Al at a mean 2.58 Å and 6 Rh at a mean 2.98 Å", "Voronoi_volume_A3": 13.2}, "guest_to_neighbours_A": {"Al": [2.58, 2.58, 2.58, 2.58, 2.58, 2.58, 2.58, 2.58], "Rh": [3.03, 3.03, 3.03, 3.03, 3.03, 3.03]}, "guest_Voronoi_volume_A3": 13.4, "largest_move_of_the_host_A": 0.06, "guest_Bader_charge_e": -2.7, "guest_Hirshfeld_moment_muB": 0.0}, "PBEsol": {"guest_Hirshfeld_moment_muB": 0.0}, "RPBE": {"guest_Hirshfeld_moment_muB": 0.0}}], "at_the_boundary": [{"form": "in place of Rh, on the plane (the roomiest site)", "such_places_per_nm2": 6.51, "r²SCAN": {"site_without_the_guest": {"neighbours": "8 Al at a mean 2.72 Å and 6 Rh at a mean 3.11 Å", "Voronoi_volume_A3": 16.2}, "guest_to_neighbours_A": {"Al": [2.72, 2.72, 2.72, 2.72, 2.72, 2.72, 2.73, 2.73], "Rh": [3.12, 3.12, 3.12, 3.12, 3.13, 3.13]}, "guest_Voronoi_volume_A3": 16.4, "largest_move_of_the_host_A": 0.03, "guest_Hirshfeld_moment_muB": 0.0, "segregation_energy_eV": -0.85}, "PBEsol": {"guest_Hirshfeld_moment_muB": 0.0}, "RPBE": {"guest_Hirshfeld_moment_muB": 0.0}}, {"form": "in place of Rh, 1.9 Å from the plane (the tightest site)", "such_places_per_nm2": 13.02, "r²SCAN": {"site_without_the_guest": {"neighbours": "7 Al at a mean 2.54 Å and 6 Rh at a mean 3.05 Å", "Voronoi_volume_A3": 14.4}, "guest_to_neighbours_A": {"Al": [2.56, 2.56, 2.56, 2.61, 2.61, 2.61, 2.75], "Rh": [3.03, 3.03, 3.04, 3.16, 3.16, 3.16, 3.55]}, "guest_Voronoi_volume_A3": 15.2, "largest_move_of_the_host_A": 0.09, "guest_Hirshfeld_moment_muB": 0.0, "segregation_energy_eV": 0.19}}], "lowest_form": {"segregation_energy_eV": {"r²SCAN": -0.85, "PBEsol": -0.84, "RPBE": -0.73}, "agreement": "The methods agree on the sign. In r²SCAN, PBEsol and RPBE the boundary binds the guest. They span 0.12 eV, or 14% of the largest."}, "cohesion": {"method": "The cell is parted at a weak cut, though not the weakest, by 13 Å of vacuum, with a dipole correction, and relaxed. The change in the work of separation is the guest's energy on the faces less that in its lowest form at the boundary (Rice and Wang's measure), so a positive one strengthens it and a negative one embrittles it. This is ideal brittle parting, with no plasticity, and it matters only as far as the guest gathers there. r²SCAN relaxed 2 of the potential's forms on the faces.", "lab_check": "Too few measurements could be compared to pass or fail our changes to cohesion in conducting compounds. r²SCAN had the right sign for 0 of 2 guests that mechanical tests find to strengthen NiAl's boundaries, or for 2 of 2 with the guest left where the cut finds it. No other compound was checked.", "doubts": ["Some of these results are doubtful; see the notes after them."], "with_the_guest_in_its_lowest_form_on_or_just_under_either_face": {"form": "in place of Rh, 1.2 Å beneath the outermost plane of a face that ends in Rh", "r²SCAN": {"site_without_the_guest": {"neighbours": "7 Al at a mean 2.57 Å and 6 Rh at a mean 2.94 Å", "Voronoi_volume_A3": 14.5}, "guest_off_that_site_A": 0.43, "guest_to_neighbours_A": {"Rh": [2.46, 2.46, 2.47], "Al": [2.71, 2.71, 2.71, 2.81, 2.81, 2.81, 2.89]}, "guest_Voronoi_volume_A3": 15.3, "largest_move_of_the_host_A": 0.23, "guest_Bader_charge_e": 0.3, "guest_Hirshfeld_moment_muB": 0.0, "change_in_work_function_eV": -0.09, "segregation_energy_eV": -0.59}, "PBEsol": {"guest_Hirshfeld_moment_muB": 0.0}, "RPBE": {"guest_Hirshfeld_moment_muB": 0.0}, "change_in_work_of_separation_eV_per_guest": {"r²SCAN": 0.26, "PBEsol": 0.19, "RPBE": 0.21}, "at_this_coverage": {"r²SCAN": {"J_m2": 0.07, "percent_of_the_clean_work": 2.1}}, "agreement": "The methods agree on the sign. In r²SCAN, PBEsol and RPBE it raises the work of this parting, which may not be the easiest. They span 0.07 eV, or 27% of the largest."}, "with_the_guest_left_where_that_cut_finds_it": {"form": "in place of Rh, in the outermost plane of a face", "r²SCAN": {"site_without_the_guest": {"neighbours": "4 Al at a mean 2.46 Å and 3 Rh at a mean 2.91 Å"}, "guest_to_neighbours_A": {"Al": [2.5, 2.68, 2.68, 2.69], "Rh": [2.7, 2.71, 2.71]}, "largest_move_of_the_host_A": 0.24, "guest_Bader_charge_e": -0.73, "guest_Hirshfeld_moment_muB": 1.35, "change_in_work_function_eV": -0.31, "segregation_energy_eV": 0.13}, "PBEsol": {"guest_Hirshfeld_moment_muB": 0.87}, "RPBE": {"guest_Hirshfeld_moment_muB": 1.09}, "change_in_work_of_separation_eV_per_guest": {"r²SCAN": 0.99, "PBEsol": 1.16, "RPBE": 1.18}, "at_this_coverage": {"r²SCAN": {"J_m2": 0.26, "percent_of_the_clean_work": 7.9}}, "agreement": "The methods agree on the sign. In r²SCAN, PBEsol and RPBE it raises the work of this parting, which isn't the easiest. They span 0.19 eV, or 16% of the largest."}, "notes_on_the_results": {"doubts": ["Relaxed again without the guest, the host of the form that the cut leaves ends in another form, 0.24 eV below the clean parted cell in r²SCAN. The guest's energies there count from that host. If it takes that form only once the guest has gone, they're too high by as much.", "So its faces are metastable, and the value of a guest that disturbs them is unsure by up to about 0.3 eV."]}}, "structure": {"about": "The lowest form at the boundary, relaxed in r²SCAN, in Å, from the guest outwards. The boundary is normal to z.", "cell": [[8.425, 0.0, 0.0], [4.212, 7.296, 0.0], [0.0, 0.0, 24.867]], "atoms": "W 0.00 0.00 0.00; Al -2.11 1.22 -1.21; Al 2.11 1.22 1.21; Al -2.11 1.21 1.21; Al 2.11 1.21 -1.21; Al 0.00 -2.44 1.21; Al 0.00 -2.44 -1.21; Al 0.00 0.00 -2.73; Al 0.00 0.00 2.73; Rh 0.00 2.44 1.95; Rh 0.00 2.44 -1.95; Rh 2.11 -1.22 1.95; Rh -2.11 -1.22 -1.95; Rh -2.11 -1.22 1.95; Rh 2.11 -1.22 -1.95; Rh -2.13 -3.63 0.00; Rh -4.21 -0.02 0.00; Rh 2.11 1.22 3.68; Rh -2.11 1.22 -3.68; Rh -2.11 1.22 3.68; Rh 2.11 1.22 -3.68; Rh 0.00 -2.44 3.68; Rh 0.00 -2.44 -3.68; Al 2.10 3.65 2.71; Al -2.10 3.65 -2.71; Al -2.10 3.65 2.71; Al 2.10 3.65 -2.71; Al -4.21 -0.01 -2.71; Al -4.21 -0.01 2.71; Al -4.21 -2.43 -1.23; Al -4.21 -2.43 1.22; Al 0.00 2.43 4.48; Al 0.00 2.43 -4.48; Al 2.11 -1.22 4.48; Al -2.11 -1.22 -4.48; Al -2.11 -1.22 4.48; Al 2.11 -1.22 -4.48; Rh 4.21 2.43 1.93; Rh 4.21 2.43 -1.93; Rh 0.00 0.00 5.36; Rh 0.00 0.00 -5.36; Rh -4.21 -2.43 -3.69; Rh -4.21 -2.43 3.69; Al 4.21 2.43 4.48; Al 4.21 2.43 -4.48; Al 2.11 1.22 6.22; Al -2.11 1.22 -6.22; Al -2.11 1.22 6.22; Al 2.11 1.22 -6.22; Al 0.00 -2.43 6.22; Al 0.00 -2.43 -6.22; Rh 2.11 3.65 5.37; Rh -2.11 3.65 -5.37; Rh -2.11 3.65 5.37; Rh 2.11 3.65 -5.37; Rh -4.21 0.00 -5.37; Rh -4.21 0.00 5.37; Rh -6.29 -3.63 0.00; Rh -2.10 -1.21 7.08; Rh 2.10 -1.21 7.08; Rh 2.10 -1.21 -7.08; Rh -2.10 -1.21 -7.08; Rh 0.00 2.43 7.08; Rh 0.00 2.43 -7.08; Al -4.21 -2.43 6.22; Al -4.21 -2.43 -6.22; Al 0.00 0.00 7.96; Al 0.00 0.00 -7.96; Rh 4.21 2.43 7.08; Rh 4.21 2.43 -7.08; Al -2.11 -3.65 7.95; Al 2.11 -3.65 7.95; Al 2.11 -3.65 -7.95; Al -2.11 -3.65 -7.95; Al 4.21 0.00 7.95; Al 4.21 0.00 -7.95; Rh 0.00 -2.43 8.76; Rh 0.00 -2.43 -8.76; Rh -2.11 1.22 8.76; Rh 2.11 1.22 8.76; Rh -2.11 1.22 -8.76; Rh 2.11 1.22 -8.76; Rh -4.21 -2.43 8.76; Rh -4.21 -2.43 -8.76; Al -2.11 -1.21 9.72; Al -2.11 -1.21 -9.72; Al 2.11 -1.21 9.72; Al 2.11 -1.21 -9.72; Al 0.00 2.43 9.72; Al 0.00 2.43 -9.72; Rh 0.00 0.00 10.50; Rh 0.00 0.00 -10.50; Al 4.21 2.43 9.72; Al 4.21 2.43 -9.72; Rh 2.11 -3.65 10.50; Rh -2.11 -3.65 10.50; Rh 2.11 -3.65 -10.50; Rh -2.11 -3.65 -10.50; Rh 4.21 0.00 10.50; Rh 4.21 0.00 -10.50; Al 0.00 -2.43 11.21; Al 0.00 -2.43 -11.21; Al 2.11 1.22 11.21; Al -2.11 1.22 11.21; Al 2.11 1.22 -11.21; Al -2.11 1.22 -11.21; Al -4.21 -2.43 11.21; Al -4.21 -2.43 -11.21; Rh 2.11 -1.21 12.43; Rh -2.11 -1.21 12.43; Rh 0.00 2.43 12.43; Rh 4.21 2.43 12.43"}, "run_times": ["relaxations with the learned potential PET-MAD, which propose the guest's sites, 3 runs (112 to 128 atoms): 52 to 76 s each on 16 vCPUs (AMD EPYC, Intel Xeon).", "r²SCAN relaxation, 12 runs (112 to 128 atoms): 98 to 1,041 s each on 8 vCPUs (AMD EPYC, Intel Xeon).", "r²SCAN single point, with a search for lower electronic states, in the DFT code, 3 runs (112 to 128 atoms): 32 to 50 s each on one H100.", "r²SCAN single point, with a search for lower electronic states, in the DFT code, 3 runs (112 to 128 atoms): 352 to 1,577 s each on 16 vCPUs (AMD EPYC, Intel Xeon).", "PBEsol stresses of the perfect crystal, for its lattice, in the DFT code (2 atoms): 10 s on 16 vCPUs (AMD EPYC).", "PBEsol single point, with a search for lower electronic states, in the DFT code (128 atoms): 77 s on 16 vCPUs (Intel Xeon).", "PBEsol single point, with a search for lower electronic states, in the DFT code, 2 runs (112 to 128 atoms): 21 to 23 s each on one H100.", "RPBE stresses of the perfect crystal, for its lattice, in the DFT code (2 atoms): 8 s on 16 vCPUs (AMD EPYC).", "RPBE single point, with a search for lower electronic states, in the DFT code (128 atoms): 123 s on 16 vCPUs (Intel Xeon).", "RPBE single point, with a search for lower electronic states, in the DFT code (128 atoms): 17 s on one H200.", "r²SCAN single point, with a search for lower electronic states, in the DFT code, 3 runs (112 atoms): 643 to 2,402 s each on 8 vCPUs (Intel Xeon).", "PBEsol single point, with a search for lower electronic states, in the DFT code, 5 runs (112 atoms): 294 to 548 s each on 8 vCPUs (AMD EPYC, Intel Xeon).", "RPBE single point, with a search for lower electronic states, in the DFT code, 5 runs (112 atoms): 272 to 717 s each on 8 vCPUs (AMD EPYC, Intel Xeon).", "r²SCAN single point, with a search for lower electronic states, in the DFT code (112 atoms): 47 s on one H200.", "RPBE single point, with a search for lower electronic states, in the DFT code (112 atoms): 24 s on one H100."]}